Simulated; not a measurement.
{"formula": "C12H11ClN4O2Pd", "space_group": "C2/m", "property": "spin–orbit splittings at the band edges", "method": {"name": "r²SCAN with spin–orbit coupling", "program": "dft", "known_error": "In our tests on 11 semiconductors with no atom heavier than tellurium, r²SCAN's split-off energies were typically 5% under the measured ones (in Carrier and Wei, arXiv:cond-mat/0403409), while its gaps are usually too narrow, and its spin splittings have had only one test against measurement (Sakano et al., arXiv:1205.3005)."}, "notes": ["The bands, and so the gap, were made self-consistent with spin–orbit coupling, with no atom moved.", "The crystal has an inversion, which with time reversal keeps every level twofold, so no band's spins are split.", "Coordinates of k are in the reciprocal axes of the conventional cell."], "caution": "The crystal's structure or ground state is in some doubt; see the notes after the results.", "values": {"r²SCAN_gap_without_the_coupling_eV": 1.4, "r²SCAN_gap_with_the_coupling_eV": 1.39, "valence_top_at": "near k = (0.9, 0.02, −0.25)", "conduction_bottom_at": "near k = (0.67, 0, −0.08)", "valence_spin_splitting_meV": 0, "valence_spin_splitting_coefficient_α_eV_Å": 0, "conduction_spin_splitting_meV": 0, "conduction_spin_splitting_coefficient_α_eV_Å": 0}, "structure": {"cell": {"a": 13.979, "b": 12.274, "c": 7.871, "beta": 113.17}, "sites": [["Pd", "4i", 0.0904, 0, 0.4078], ["C", "8j", 0.013, 0.332, 0.2874], ["C", "8j", 0.0551, 0.2304, 0.3541], ["C", "8j", 0.0746, 0.1432, 0.8892], ["C", "8j", 0.0766, 0.3376, 0.8729], ["C", "8j", 0.1203, 0.2416, 0.9631], ["C", "8j", 0.1462, 0.2183, 0.5218], ["O", "8j", 0.2435, 0.4023, 0.2793], ["N", "8j", 0.0106, 0.1362, 0.2666], ["N", "8j", 0.1747, 0.1187, 0.5708], ["H", "4i", 0.2613, 0, 0.7274], ["H", "8j", 0.0513, 0.4036, 0.3649], ["H", "8j", 0.1098, 0.069, 0.9601], ["H", "8j", 0.1133, 0.4149, 0.9255], ["H", "8j", 0.1892, 0.2416, 0.0896], ["H", "8j", 0.1875, 0.2882, 0.6028], ["Cl", "4i", 0.2704, 0, 0.2783]], "relaxed_in": "r²SCAN+rVV10", "starting_structure": "a measured one from the Crystallography Open Database"}, "ground_state": {"method": "r²SCAN+rVV10", "program": "dft", "energy_above_hull_meV_per_atom": 333, "magnetic_order": "none"}, "notes_on_the_results": {"notes": ["Without the coupling, neither edge is a threefold level that lies clear of the other bands, so no split-off energy is given.", "The remaining notes are on the crystal's structure and ground state.", "In our tests on crystals of molecules, so narrow a gap in r²SCAN+rVV10 was typically 25 to 40% narrower than HSE06's."]}, "run_times": {"this_property": ["r²SCAN single point, 2 runs (62 atoms): 9 s (18 k-points) and 19 s (75 k-points) on 16 vCPUs (AMD EPYC).", "r²SCAN single point with band energies, 2 runs (62 atoms, 18 k-points): 20 s (bands at 31 k-points) and 21 s (bands at 52 k-points) on 16 vCPUs (AMD EPYC).", "r²SCAN+SOC single point with band energies (62 atoms, 18 k-points, with a search for the band edges over many further k-points): 30 s on 16 vCPUs (AMD EPYC).", "Together these used 26 vCPU-minutes."]}}